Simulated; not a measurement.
{"formula": "MgHf4Se8", "space_group": "C2/m", "property": "Bader charges", "method": {"name": "r²SCAN, with Bader's analysis of the density", "program": "our DFT code", "known_error": "In our tests on over 100 crystals, our DFT code's and VASP's mean charges of an element differed by 0.01 e in the median, and by about 0.3 e at most, in perchlorates, where our DFT code's match a calculation with all the electrons."}, "notes": ["Sites are numbered by element in the order of the structure's list, and are given only where an element's atoms differ by 0.05 e or more.", "A Bader charge is not an oxidation state: in a salt it's usually smaller, and in an alloy it also counts how the atoms share the space.", "Our own script averages the atoms' charges, and gives any maximum of the density on a bond between two like atoms of a non-metal or metalloid to those atoms.", "Electrons between the atoms, as in an electride, count as an atom's unless the density has a maximum there.", "The values leave out spin–orbit coupling."], "values": {"mean_charges_e": {"Mg": 1.68, "Hf": 1.97, "Se": -1.2}, "charges_of_unlike_sites_e": {"Se1": -1.23, "Se2": -1.08, "Se3": -1.23}, "mean_basin_volumes_Å3": {"Mg": 6.1, "Hf": 13.5, "Se": 31.8}}, "structure": {"cell": {"a": 12.924, "b": 7.48, "c": 9.118, "beta": 134.52}, "sites": [["Mg", "2a", 0, 0, 0], ["Hf", "4h", 0, 0.2599, 0.5], ["Hf", "4i", 0.2599, 0, 0.513], ["Se", "4i", 0.0334, 0, 0.7365], ["Se", "4i", 0.4572, 0, 0.2479], ["Se", "8j", 0.2107, 0.2483, 0.2515]], "relaxed_in": "r²SCAN", "starting_structure": "a calculated one from the Alexandria database"}, "ground_state": {"method": "r²SCAN", "program": "our DFT code", "energy_above_hull_meV_per_atom": 6, "magnetic_order": "none"}, "run_times": {"this_property": ["Our DFT code, r²SCAN single point with Bader charges (13 atoms, 288 k-points): 30 s on 16 vCPUs (AMD EPYC)."]}}